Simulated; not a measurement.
{"formula": "BaSrTiS4", "space_group": "P2_1/m", "property": "electronic permittivity and Born charges", "method": {"name": "HSE06 perturbation theory, with the ions held, on the structure from r²SCAN+rVV10", "program": "dft", "known_error": "In our tests of HSE06 on 19 crystals without moments, the electronic permittivity was typically 2% from the measured one, and at worst 35% too low."}, "notes": ["The indices and the reflectance, at normal incidence, hold well below the gap and above the vibrations, and the polarisability is by Clausius and Mossotti's relation. A single permittivity is a mean over directions, and the single index and the reflectance follow from the mean electronic permittivity. The principal indices are listed lowest first, and the birefringence is their spread.", "Tensors have x along a and y in the plane of a and b, and a Born tensor is that of the atom at its site's listed position, with a row for each direction of the field. An element's sites are numbered in the structure's order.", "The structure's stability wasn't tested in HSE06.", "The remaining notes are on the crystal's structure and ground state.", "The gap in r²SCAN+rVV10 is typically 20 to 30% too narrow, by our tests."], "values": {"electronic_permittivity": 4.73, "refractive_index": 2.17, "principal_refractive_indices": [2.154, 2.168, 2.2], "birefringence": 0.046, "reflectance_below_the_gap": 0.137, "electronic_polarisability_Å3_per_formula_unit": 24.7, "electronic_permittivity_tensor": [[4.68, 0, 0.03], [0, 4.84, 0], [0.03, 0, 4.66]], "born_charges_e": [{"site": "Ba", "mean": 2.87, "tensor": [[2.46, 0, 0.26], [0, 2.55, 0], [-0.1, 0, 3.59]]}, {"site": "Sr", "mean": 2.3, "tensor": [[2.7, 0, -0.45], [0, 2.35, 0], [-0.03, 0, 1.87]]}, {"site": "Ti", "mean": 2.62, "tensor": [[2.75, 0, 0.12], [0, 2.59, 0], [0.15, 0, 2.52]]}, {"site": "S1", "mean": -1.96, "tensor": [[-1.54, 0, -0.59], [0, -1.38, 0], [-0.81, 0, -2.95]]}, {"site": "S2", "mean": -2.06, "tensor": [[-2.76, 0, 0.88], [0, -1.4, 0], [1.08, 0, -2.02]]}, {"site": "S3", "mean": -1.89, "tensor": [[-1.81, -0.38, -0.11], [-0.38, -2.35, -0.15], [-0.15, -0.12, -1.5]]}]}, "structure": {"cell": {"a": 6.799, "b": 6.709, "c": 8.652, "beta": 108.51}, "sites": [["Ba", "2e", 0.2219, 0.25, 0.4296], ["Sr", "2e", 0.2805, 0.25, 0.9515], ["Ti", "2e", 0.7203, 0.25, 0.8062], ["S", "2e", 0.902, 0.25, 0.0715], ["S", "2e", 0.9188, 0.25, 0.6399], ["S", "4f", 0.503, 0.0059, 0.2508]], "relaxed_in": "r²SCAN+rVV10", "starting_structure": "a calculated one from the Alexandria database"}, "ground_state": {"method": "r²SCAN+rVV10", "program": "dft", "energy_above_hull_meV_per_atom": 20, "magnetic_order": "none"}, "run_times": {"this_property": ["HSE06 single point (14 atoms, 18 k-points): 18 s on 16 vCPUs (Intel Xeon).", "HSE06 DFPT permittivity and Born charges with their ground state (14 atoms, 18 k-points, further k-points of its own for the field's response): 84 s on 32 vCPUs (Intel Xeon).", "Together these used 50 vCPU-minutes."]}}